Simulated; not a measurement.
{"formula": "Cs2PdCdH6", "space_group": "Fm-3m", "property": "spin–orbit splittings at the band edges", "method": {"name": "r²SCAN with spin–orbit coupling", "program": "dft", "known_error": "In our tests on 11 semiconductors with no atom heavier than tellurium, r²SCAN's split-off energies were typically 5% under the measured ones (in Carrier and Wei, arXiv:cond-mat/0403409), while its gaps are usually too narrow, and its spin splittings have had only one test against measurement (Sakano et al., arXiv:1205.3005)."}, "notes": ["The bands, and so the gap, were made self-consistent with spin–orbit coupling, with no atom moved.", "The crystal has an inversion, which with time reversal keeps every level twofold, so no band's spins are split.", "The remaining notes are on the crystal's structure and ground state.", "The gap in r²SCAN is typically 20 to 30% too narrow, by our tests."], "values": {"r²SCAN_gap_without_the_coupling_eV": 1.66, "r²SCAN_gap_with_the_coupling_eV": 1.6, "valence_top_at": "L", "conduction_bottom_at": "L", "valence_spin_splitting_meV": 0, "valence_spin_splitting_coefficient_α_eV_Å": 0, "conduction_spin_splitting_meV": 0, "conduction_spin_splitting_coefficient_α_eV_Å": 0}, "structure": {"cell": {"a": 9.012}, "sites": [["Cs", "8c", 0.25, 0.25, 0.25], ["Pd", "4a", 0, 0, 0], ["Cd", "4b", 0.5, 0.5, 0.5], ["H", "24e", 0.1824, 0, 0]], "relaxed_in": "r²SCAN", "starting_structure": "a calculated one from the Alexandria database"}, "ground_state": {"method": "r²SCAN", "program": "dft", "energy_above_hull_meV_per_atom": 79, "magnetic_order": "none"}, "notes_on_the_results": {"notes": ["Without the coupling, neither edge is a threefold level that lies clear of the other bands, so no split-off energy is given."]}, "run_times": {"this_property": ["r²SCAN+SOC single point with band energies (10 atoms, 4×4×4 k-mesh, with a search for the band edges over many further k-points): 7 s on 16 vCPUs (Intel Xeon)."]}}